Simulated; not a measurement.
{"formula": "Hf2PtCu", "space_group": "P2_1/m", "property": "orbital make-up of the electronic states", "method": {"name": "r²SCAN, with Löwdin's projections of the states", "program": "our DFT code", "known_error": "In our tests on 61 crystals, our DFT code and VASP agreed within 0.05 eV on a centre and 1 point on a share nine times in ten, but another choice of orbitals often changes a share by 10 to 60% of itself, and typically moves a centre by 0.1 eV, or by 0.3 for an early metal's d and 0.7 for a metal's p."}, "notes": ["Our DFT code projects the states on free atoms' orbitals, made orthogonal by Löwdin's method, and our own script averages over energy, so counts and shares are approximate.", "A shell's centre is the mean energy of the middle 80% of its filled states, over all its element's atoms, and its marks are the means around their 10% and 90% points. Its count includes its share of the bonds, so a formally empty shell has one too.", "Energies are from the Fermi level, and states are counted down to −12 eV, or −17 for Hf 5d. A shell may have gaps between its marks, so its centre is a mean and needn't be a level. Weight in a distant band can pull a mark far out, and the centre too.", "Densities of states are of both spins, and are converged to about 5%, except beside narrow peaks and in dips. Those at the Fermi level are averaged over about 0.1 eV, so beside a steep edge they take in its tail.", "The rest of the states lies in shells that aren't named, such as most elements' outer s, or in no orbital, as between the atoms. Most metals' empty p shells aren't projected on, so their neighbours' counts and shares take in part of that weight.", "These states are calculated without spin–orbit coupling, which would split Hf 5d and Pt 5d."], "values": {"filled_shells": {"Hf 5d": {"electrons_per_atom": 3.1, "centre_eV": -2.7, "lower_mark_eV": -5.6, "upper_mark_eV": -0.4}, "Pt 5d": {"electrons_per_atom": 8.8, "centre_eV": -4.54, "lower_mark_eV": -5.6, "upper_mark_eV": -3.0}, "Cu 3d": {"electrons_per_atom": 9.6, "centre_eV": -3.7, "lower_mark_eV": -4.9, "upper_mark_eV": -3.0}}, "states_at_the_fermi_level_per_eV_per_atom": 0.57, "mean_states_per_eV_per_atom_in_ranges_from_the_fermi_level": {"−1.5 to 0 eV": 0.61, "−0.3 to 0 eV": 0.53, "0 to 0.3 eV": 0.61, "0 to 1.5 eV": 0.79}, "shares_at_the_fermi_level_percent": {"Hf 5d": 65, "Cu 3d": 5, "Pt 5d": 5, "the rest": 25}, "states_at_the_fermi_level_per_eV_per_atom_of_its_element": {"Hf 5d": 0.74, "Pt 5d": 0.11, "Cu 3d": 0.12}}, "structure": {"cell": {"a": 5.204, "b": 4.255, "c": 6.657, "beta": 104.5}, "sites": [["Hf", "2e", 0.2236, 0.25, 0.4379], ["Hf", "2e", 0.2057, 0.25, 0.9371], ["Pt", "2e", 0.6736, 0.25, 0.2841], ["Cu", "2e", 0.6629, 0.25, 0.7959]], "relaxed_in": "r²SCAN", "starting_structure": "a calculated one from the Alexandria database"}, "ground_state": {"method": "r²SCAN", "program": "our DFT code", "energy_above_hull_meV_per_atom": 3, "magnetic_order": "none"}, "notes_on_the_results": {"notes": ["Within 1.5 eV of the Fermi level the density of states, per eV and atom and averaged over about 0.1 eV, is highest (0.94) at +0.90 eV. Within 1.5 eV of the Fermi level it is lowest (0.50) at −0.15 eV."]}, "run_times": {"this_property": ["Our DFT code, r²SCAN single point with density of states (8 atoms, 336 k-points, 2,080-point k-mesh for the density of states): 52 s on 16 vCPUs (AMD EPYC)."]}}